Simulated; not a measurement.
{"formula": "La4AlSn3", "space_group": "Pmm2", "property": "magnetic ground state among collinear orders", "method": {"name": "r²SCAN", "program": "dft", "known_error": "On metals with no moment on V to Ni or in an f shell in our tests, it told rightly whether a magnet has a net moment or is an antiferromagnet in 4 of 7, gave moments to 7 of 18 that have no magnetic order, and made weak magnets' moments several times too large. Its competing phases and elements may have used any of our builds. Put on one zero, their energies agreed within 0.13 meV per atom in nine of ten, but about one magnetic run in fifty ended in another state."}, "notes": ["The moments are spins alone, and a site's is that within a sphere whose radius is about 0.4 of its atom's shortest bond.", "A label such as La1 counts that element's sites, in the structure's order.", "The values with spin–orbit coupling rest on a further run, with no atom moved and the spins started along c. All the others leave it out."], "caution": "Some of these results are doubtful; see the notes after them.", "values": {"magnetic_order": "antiferromagnetic", "kind_of_order_is_decided_in_this_method": true, "net_moment_μB_per_formula_unit": 0.0, "site_moments_μB": {"La1": [0.14, -0.14], "La2": [0.17, -0.17], "La3": [0.14, -0.14], "La4": [0.18, -0.18]}, "with_spin_orbit": {"sizes_of_spin_moments_μB": {"La": 0.16}}, "without_it_on_the_same_k_points": {"sizes_of_spin_moments_μB": {"La": 0.16}}, "list_of_orders": [{"order": "the ground state's order (spins opposed in all of the La1–La2 pairs at 6.54 Å)", "energy_meV_per_magnetic_atom": -4.6}, {"order": "parallel spins", "energy_meV_per_magnetic_atom": 0}, {"order": "no moments", "energy_meV_per_magnetic_atom": 20}]}, "structure": {"cell": {"a": 4.429, "b": 4.779, "c": 11.985}, "sites": [["La", "1a", 0, 0, 0], ["La", "1b", 0, 0.5, 0.4921], ["La", "1c", 0.5, 0, 0.7149], ["La", "1d", 0.5, 0.5, 0.2187], ["Al", "1a", 0, 0, 0.2817], ["Sn", "1b", 0, 0.5, 0.7711], ["Sn", "1c", 0.5, 0, 0.4287], ["Sn", "1d", 0.5, 0.5, 0.9392]], "relaxed_in": "r²SCAN", "starting_structure": "a calculated one from the Alexandria database"}, "ground_state": {"method": "r²SCAN", "program": "dft", "energy_above_hull_meV_per_atom": 39}, "notes_on_the_results": {"notes": ["By their coarse meshes of k-points, the list's energies can be several meV off.", "Spins are parallel out to 3.96 Å, and opposed in all of the La1–La3 pairs at 4.07 Å and in none of the La1–La4 pairs at 4.18 Å. DFT often gives a metal weak moments that the real one lacks, so this one's may not be real.", "This is the lowest state found from 17 collinear starts. The list's distances and energies, per La, are from rougher runs with fewer k-points, on the structure relaxed from parallel spins. With the full k-points, and relaxed only where that promised a gain, this state lies 5.3 meV per La below parallel spins. Relaxing this order promised next to no gain, so its structure is the one to which the parallel start relaxed."]}}